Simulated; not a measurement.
{"formula": "Bi5O7(NO3)", "space_group": "P2_1/c", "property": "point defect", "of": {"defect": "Pb on Bi's site", "site": ["Bi", "4e", 0.3018, 0.5613, 0.4132]}, "method": {"name": "DD-RSH-CAM supercell at one k-point, with the atoms held where r²SCAN left them after a search in PBEsol, and corrected for its size", "program": "VASP 6.6.1, with our DFT code for the band gap and the permittivities, and pydefect 0.10.1 for the correction", "known_error": "Four deep acceptors' levels were 0.4 to 1.2 eV deeper than measured."}, "notes": ["VASP then ran DD-RSH-CAM on six of the defect's structures and on the perfect cell, with the atoms held. Those are the states that were stable in r²SCAN or might become so, and the hybrid hasn't tested any other charge. The valence-band top is the perfect cell's highest level, moved by r²SCAN's step from its k-point to the true top, and the gap of 5.0 eV is DD-RSH-CAM's by our DFT code. These values leave out spin–orbit coupling, which narrows the ground state's gap by 0.06 eV. DD-RSH-CAM's share of exact exchange falls from 100% at short range to 22% at long range, which is the inverse of the crystal's electronic permittivity, and is half way between at 0.4 Å.", "The exact exchange is cut off at 8.0 Å, the radius of a sphere of the supercell's volume, but the nearest images lie only 8.7 Å apart. A bond's or an ion's electrons spread over an Å or two, so they partly exchange with their own copies, which lowers the valence band, and can put a level in DD-RSH-CAM too high in the gap by perhaps 0.2 eV."], "caution": "Some of these results are doubtful; see the notes after them.", "values": {"stable_charges": null, "transition_levels": null}, "structure": {"cell": {"a": 8.644, "b": 23.362, "c": 5.559, "beta": 108.34}, "sites": [["Bi", "4e", 0.0013, 0.2014, 0.1984], ["Bi", "4e", 0.3018, 0.5613, 0.4132], ["Bi", "4e", 0.3476, 0.6879, 0.905], ["Bi", "4e", 0.3478, 0.189, 0.8778], ["Bi", "4e", 0.3622, 0.0615, 0.4013], ["N", "4e", 0.0035, 0.0741, 0.6867], ["O", "4e", 0.0692, 0.6105, 0.9789], ["O", "4e", 0.0685, 0.5302, 0.7821], ["O", "4e", 0.145, 0.7453, 0.6602], ["O", "4e", 0.1496, 0.083, 0.8171], ["O", "4e", 0.1596, 0.234, 0.6006], ["O", "4e", 0.2525, 0.641, 0.529], ["O", "4e", 0.3986, 0.1455, 0.5705], ["O", "4e", 0.4579, 0.5291, 0.7729], ["O", "4e", 0.4805, 0.7427, 0.7164], ["O", "4e", 0.4877, 0.5968, 0.2937]], "relaxed_in": "r²SCAN", "starting_structure": "a measured one from the Crystallography Open Database"}, "ground_state": {"method": "r²SCAN", "program": "our DFT code", "energy_above_hull_meV_per_atom": 0, "magnetic_order": "none"}, "notes_on_the_results": {"notes": ["Charges from +3 to −1 were calculated, in a supercell of 128 atoms whose images lie 8.7 Å apart. There, at one mean-value k-point, away from Γ, VASP relaxed 17 defect structures with PBEsol, and then, with r²SCAN, the best at each charge that the defect held. A relaxation stops, often at its first step in the second functional, once it is predicted to gain under 4 meV more in the first or 8 meV in the second, and that gain is counted. One that runs out of steps may have up to 50 meV left. The size correction (after Kumagai and Oba) uses a static permittivity of 18 to 24 by axis. Of three sites it is on the one that is lowest at a charge of −1, by 0.18 and 0.38 eV in PBEsol. Its other charges were started only there, and on another site its levels may differ. Of the five sites that Bi has, only three were calculated.", "Its levels in DD-RSH-CAM aren't settled, since the exact exchange reaches too far for a supercell of this shape.", "Counting from the valence-band top, the study from r²SCAN's energies, in HSE06's gap of 3.9 eV, has (+2/0) at 0.74 eV; (0/−1) at 0.84 eV. That puts (+2/0) 3.17 eV and (0/−1) 3.07 eV below HSE06's conduction-band bottom. That study's energy at a charge of 0 isn't plain r²SCAN's, whose self-interaction tends to spread a carrier. The trapped hole's energy is taken from its orbital, as calculated in the same structure without that carrier. Not all of that study's levels are settled.", "These further numbers aren't settled. By DD-RSH-CAM's own states, at +3, +2, +1, 0 and −1, (+3/+2) lies 0.21 eV above the valence-band top, the metastable (0/−1) lies 1.42 eV above the valence-band top and (+2/−1) lies 1.65 eV above the valence-band top.", "The remaining notes are on the crystal's structure and ground state.", "Without spin–orbit coupling, a wide gap in r²SCAN of an oxide of Bi is typically within about 10% of the measured edge of absorption."]}, "run_times": {"this_property": ["Our DFT code, r²SCAN DFPT permittivity and Born charges with their ground state (64 atoms, 12 k-points, further k-points of its own for the field's response): 2.0 min on 16 vCPUs (AMD EPYC).", "Our DFT code, RPA@r²SCAN dielectric matrix at one q-point with its ground state (64 atoms, 2 k-points, 4,445 empty bands, 100 eV screening cutoff): 15 min on 16 vCPUs (AMD EPYC).", "Our DFT code, DD-RSH-CAM single point (64 atoms, 6 k-points): 4.7 min on 32 vCPUs (Intel Xeon).", "Our DFT code, DD-RSH-CAM's screened stand-in single point with band energies (64 atoms, 6 k-points, bands at 1 k-point): 4.9 min on 32 vCPUs (AMD EPYC).", "Our DFT code, r²SCAN single point, 2 runs (64 atoms): 11 s (12 k-points) and 36 s (40 k-points) on 16 vCPUs (AMD EPYC).", "Our DFT code, HSE06 single point with band energies (64 atoms, 6 k-points, bands at 1 k-point): 5.1 min on 32 vCPUs (AMD EPYC).", "Our DFT code, r²SCAN single point with band energies (64 atoms, 20 k-points, bands at 4 k-points): 26 s on 16 vCPUs (AMD EPYC).", "Our DFT code, r²SCAN DFPT Γ-point phonons, permittivity and Born charges with their ground state (64 atoms, 12 k-points, further k-points of its own for the field's response): 8.8 min on 16 vCPUs (AMD EPYC).", "Our DFT code, r²SCAN DFPT Γ-point phonons with their ground state (64 atoms, 40 k-points): 58 min on 16 vCPUs (AMD EPYC).", "pydefect, finite-size charge corrections, 34 runs: 2 to 8 s each on 4 vCPUs, summing to 2.0 min.", "Its runs, timed or not, include those on the perfect crystal, and the semilocal search for the defect's structures."]}}